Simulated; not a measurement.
{"formula": "YRhAu2", "space_group": "P4/mmm", "property": "Mössbauer parameters", "of": {"nucleus": "197Au"}, "method": {"name": "r²SCAN", "program": "dft", "known_error": "Those of linear gold(I) were 11 to 38% too small, and those of square-planar gold(III) up to 1.9 mm/s off, most of all where the measured one is near zero."}, "notes": ["Spin–orbit coupling is left out, which can move the gradients at and beside Au. In our tests it moved some heavy elements' by next to nothing, and Bi's in Bi₂Se₃ by over half.", "Where the asymmetry is near 1, the signs and Vzz's axis say little.", "The line was fitted to shifts from −1.47 to +2.45 mm/s, so one outside that range may be further off."], "structure": {"cell": {"a": 4.081, "c": 4.349}, "sites": [["Y", "1a", 0, 0, 0], ["Rh", "1c", 0.5, 0.5, 0], ["Au", "2e", 0, 0.5, 0.5]], "relaxed_in": "r²SCAN", "starting_structure": "a calculated one from the Alexandria database"}, "values": {"sites": {"Au": {"isomer_shift_mm_per_s": null, "quadrupole_splitting_mm_per_s": 1.54, "Vzz_1e21_V_per_m2": 12.7, "asymmetry": 0.96, "Vzz_axis": "at right angles to c"}}}, "ground_state": {"method": "r²SCAN", "program": "dft", "energy_above_hull_meV_per_atom": 0, "magnetic_order": "none"}, "notes_on_the_results": {"notes": ["The parameters are for atoms at rest. Velocities are for the γ ray of 77.3 keV. The splitting has the sign of eQVzz, for the ground level's tabulated quadrupole moment Q of +547 mb (Stone, IAEA, INDC(NDS)-0833, 2021).", "At Au the isomer shift comes out as +2.91 mm/s.", "By Löwdin's projections in the DFT code, Au's d orbitals hold 9.62 electrons, and dxy + dx²−y² − (dxz + dyz)/2 − dz² is +0.01, with z along the axis of Vzz. These counts move charge from anions to cations, so they compare only between sites with like neighbours, and to about 0.03 electron. A positive imbalance makes Vzz more positive, but uneven p orbitals, which aren't counted, often outweigh it.", "The isomer shift is against a source in Pt, from the density at the nucleus by a straight line that is fitted to the measured shifts of 12 sites. It misses those by nearly a fifth of their range, so the shift isn't given as a value."]}, "run_times": {"this_property": ["r²SCAN single point with electric field gradients (4 atoms, 13,600 k-points): 93 s on 4 vCPUs (Intel Xeon).", "r²SCAN single point with electric field gradients on a coarser k-mesh as a check (4 atoms, 5,096 k-points): 44 s on 4 vCPUs (Intel Xeon).", "r²SCAN single point (4 atoms, 2,816 k-points): 12 s on 4 vCPUs (AMD EPYC).", "Together these used 9.9 vCPU-minutes."]}}